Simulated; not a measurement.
{"formula": "AuInSn2", "space_group": "Cmcm", "property": "Bader charges", "method": {"name": "r²SCAN, with Bader's analysis of the density", "program": "our DFT code", "known_error": "In our tests on over 100 crystals, our DFT code's and VASP's mean charges of an element differed by 0.01 e in the median, and by about 0.3 e at most, in perchlorates, where our DFT code's match a calculation with all the electrons."}, "notes": ["A Bader charge is not an oxidation state: in a salt it's usually smaller, and in an alloy it also counts how the atoms share the space.", "Our own script averages the atoms' charges, and gives any maximum of the density on a bond between two like atoms of a non-metal or metalloid to those atoms.", "Electrons between the atoms, as in an electride, count as an atom's unless the density has a maximum there.", "The values leave out spin–orbit coupling.", "The remaining notes are on the crystal's structure and ground state.", "r²SCAN puts grey tin, the reference for Sn, about 0.1 eV per atom too far below white tin, the metal (against the real difference in Mehl et al., arXiv:2010.07168). So a metal's formation energy can be about 0.1 eV too high for each Sn atom, as our fit to measured intermetallics also finds, with a wide scatter. That changes its energy above the hull only where elemental Sn is a competing phase."], "structure": {"cell": {"a": 4.226, "b": 13.094, "c": 7.319}, "sites": [["Au", "4c", 0, 0.1824, 0.25], ["In", "4c", 0, 0.9681, 0.25], ["Sn", "8f", 0, 0.3525, 0.4989]], "relaxed_in": "r²SCAN", "starting_structure": "a calculated one from the Alexandria database"}, "values": {"mean_charges_e": {"Au": -0.99, "In": 0.32, "Sn": 0.33}, "mean_basin_volumes_Å3": {"Au": 25.6, "In": 25.4, "Sn": 25.1}}, "ground_state": {"method": "r²SCAN", "program": "our DFT code", "energy_above_hull_meV_per_atom": 108, "magnetic_order": "none"}, "run_times": {"this_property": ["Our DFT code, r²SCAN single point with Bader charges (8 atoms, 480 k-points): 35 s on 4 vCPUs (AMD EPYC)."]}}